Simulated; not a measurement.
{"title": "Ni dissolved in WSi₂", "series": ["Guests in WSi₂, between the sites", "Guests in WSi₂, on the Si site", "Guests in WSi₂, on the W site", "Ni in silicides, between the sites", "Ni in silicides, on a metal's site", "Ni in silicides, on a non-metal's site"], "method": "Plane-wave PAW DFT in our DFT code, in a neutral periodic cell of the ideal crystal, of fixed size, at 0 K, with no zero-point energy or spin–orbit coupling. The learned potentials PET-MAD-S 1.6 and PET-OMat-S 1.0 proposed starting structures, and give none of the values. r²SCAN relaxed them with quicker settings: a 2×2×2 k-mesh, a smearing of 0.2 eV, coarser grids, larger cores for a host's late metals, and plane waves that fade out around 390 eV. r²SCAN's energies are single points at those structures, on a 5×5×5 mesh (interpolated from a coarser one) with that cutoff at 510 eV and a search for lower electronic and magnetic states, and are extrapolated from a smearing of 0.1 eV to none. PBEsol, RPBE and optB86b-vdW gave single points on the coarse mesh, with spin only where r²SCAN has moments and with those structures stretched to each one's own lattice, and take r²SCAN's correction for the mesh.", "definitions": "A solution energy is that of putting one guest atom in the crystal, and is positive where that costs energy. The guest comes from face-centred cubic Ni, whose atoms' moments, in μB, are 0.7 in r²SCAN, 0.6 in PBEsol, 0.7 in RPBE and 0.6 in optB86b-vdW. A removed host atom goes to a reservoir at either of two limits. Each is where the host meets that pure element (body-centred cubic W; diamond-cubic Si) or, if that comes first, where the other element's vacancies cost nothing. Each method has its own limits, which are named as in r²SCAN. These are outer bounds, which ignore antisites, the host's other compounds and any that the guest would form. A relaxation volume is by how much the defect would swell the crystal at a fixed shape (which the bulk modulus also assumes), from the cell's pressure. The strain energy is roughly what that swelling would take off the solution energy, and hasn't been taken off. A route's highest saddle includes the making of any vacancy, and so is its activation energy in equilibrium, along its easiest direction. Routes and sites that aren't listed aren't compared, and may be lower.", "known_errors": "These solution energies haven't been checked against measurements. Interstitials' barriers in compounds haven't been checked against measurements. In compounds, activation energies were on average 51% off the measured ones, and 9 of 10 were too high. That misses our mark for the values. In tests, a final mesh 1.6 times as dense moved 9 solution energies by 0.03 eV on average (0.9% of their size, and 0.06 eV at most). Cells of twice the size moved 15 solution energies by 0.05 eV on average (1.4% of their size, and 0.19 eV at most). VASP in our DFT code's place moved 9 solution energies by 0.01 eV on average (0.3% of their size, and 0.03 eV at most).", "doubts": ["Some of these results are doubtful; see the notes after them."], "host": {"name": "WSi₂", "structure": "tetragonal MoSi₂ type", "space_group": "I4/mmm (139)", "r²SCAN lattice constants, Å": [3.212, 3.212, 7.804], "r²SCAN bulk modulus, GPa": 234, "supercell": "192 sites, at least 15.03 Å from their images", "formation energy, eV per atom": {"r²SCAN": -0.31, "PBEsol": -0.45, "RPBE": -0.3, "optB86b-vdW": -0.31}, "r²SCAN mean Bader charges, e": {"W": 0.1, "Si": -0.05}, "r²SCAN chemical potentials, in eV from the pure elements'": {"W-rich": {"W": 0.0, "Si": -0.47}, "Si-rich": {"W": -0.93, "Si": 0.0}}}, "sites": {"on the W site": {"solution energy, eV": {"against pure W": {"r²SCAN": 1.96, "PBEsol": 1.74, "RPBE": 1.6, "optB86b-vdW": 1.66}, "W-rich": {"r²SCAN": 1.96, "PBEsol": 1.74, "RPBE": 1.6, "optB86b-vdW": 1.66}, "Si-rich": {"r²SCAN": 1.02, "PBEsol": 0.4, "RPBE": 0.69, "optB86b-vdW": 0.74}}, "agreement": "r²SCAN, PBEsol, RPBE and optB86b-vdW put its value against pure W from 1.60 to 1.96 eV, a spread of 18% of r²SCAN's value.", "in r²SCAN": {"guest's nearest atoms' distances, Å": {"Si": [2.52, 2.52, 2.57, 2.57, 2.59, 2.59, 2.62, 2.62, 2.64, 2.64], "W": [3.16, 3.18]}, "guest's Bader charge, e": -0.12, "guest's Bader volume, Å³": 11.5, "guest's moment, μB": 0.0, "relaxation volume, Å³": -2.0, "those distances in the perfect crystal, Å": {"Si": [2.61, 2.61, 2.61, 2.61, 2.61, 2.61, 2.61, 2.61, 2.61, 2.61], "W": [3.21, 3.21, 3.21, 3.21]}, "guest's distance from the site, Å": 0.08, "largest move of a host atom, Å": 0.04, "strain energy of the fixed cell, eV": 0.0, "atoms around the guest (x y z from it, Å)": "Si 1.55 -1.53 1.27; Si 1.55 -1.53 -1.27; Si -1.64 -1.52 1.26; Si -1.64 -1.52 -1.26; Si 1.54 1.65 1.26; Si 1.54 1.65 -1.26; Si -0.05 0.06 2.62; Si -0.05 0.06 -2.62; Si -1.63 1.65 1.26; Si -1.63 1.65 -1.26; W -0.05 -3.16 0.00; W 3.18 0.07 0.00; W -3.28 0.07 0.00; W -0.05 3.29 0.00"}}, "on the Si site": {"solution energy, eV": {"against pure Si": {"PBEsol": 1.22, "RPBE": 0.96, "optB86b-vdW": 1.01}}, "in r²SCAN": {"guest's nearest atoms' distances, Å": {"Si": [2.44, 2.44, 2.44, 2.44, 2.49, 3.18, 3.18, 3.18, 3.18], "W": [2.66, 2.7, 2.7, 2.7, 2.7]}, "guest's Bader charge, e": -0.33, "guest's Bader volume, Å³": 11.1, "guest's moment, μB": 0.36, "relaxation volume, Å³": 0.0, "those distances in the perfect crystal, Å": {"Si": [2.58, 2.63, 2.63, 2.63, 2.63, 3.21, 3.21, 3.21, 3.21], "W": [2.61, 2.61, 2.61, 2.61, 2.61]}, "guest's distance from the site, Å": 0.05, "largest move of a host atom, Å": 0.16, "strain energy of the fixed cell, eV": 0.0}}, "added, as an interstitial": {"solution energy, eV": {"r²SCAN": 1.78, "PBEsol": 1.74, "RPBE": 1.75, "optB86b-vdW": 1.63}, "agreement": "r²SCAN, PBEsol, RPBE and optB86b-vdW put it from 1.63 to 1.78 eV, a spread of 8% of r²SCAN's value.", "in r²SCAN": {"form": "The guest lies off the sites, 1.74 Å from the nearest.", "guest's nearest atoms' distances, Å": {"Si": [2.05, 2.05, 2.05, 2.05], "W": [2.59, 2.59, 2.59, 2.59]}, "guest's Bader charge, e": -2.36, "guest's Bader volume, Å³": 14.5, "guest's moment, μB": 0.0, "relaxation volume, Å³": 15.5, "atoms around the guest (x y z from it, Å)": "Si -1.92 0.00 0.71; Si 0.00 -1.92 -0.71; Si 1.92 0.00 0.71; Si 0.00 1.92 -0.71; W -1.66 0.00 -1.99; W 0.00 -1.66 1.99; W 1.66 0.00 -1.99; W 0.00 1.66 1.99", "strain energy of the fixed cell, eV": 0.07}}}, "compared": {"W-rich": {"lowest of these sites": {"r²SCAN": "Si site", "PBEsol": "Si site", "RPBE": "Si site", "optB86b-vdW": "Si site"}, "each route's highest saddle over the guest on its lowest site, eV": {"as an interstitial": {"r²SCAN": 5.0, "PBEsol": 5.1, "RPBE": 4.92, "optB86b-vdW": 4.84}, "by W vacancies": {"r²SCAN": 11.05, "PBEsol": 10.73, "RPBE": 9.98, "optB86b-vdW": 10.12}, "by Si vacancies": {"PBEsol": 2.56, "RPBE": 2.2, "optB86b-vdW": 2.38}}, "lowest of these routes": {"r²SCAN": "by Si vacancies", "PBEsol": "by Si vacancies", "RPBE": "by Si vacancies", "optB86b-vdW": "by Si vacancies"}}, "Si-rich": {"lowest of these sites": {"r²SCAN": "W site", "PBEsol": "W site", "RPBE": "W site", "optB86b-vdW": "W site"}, "each route's highest saddle over the guest on its lowest site, eV": {"as an interstitial": {"r²SCAN": 4.71, "PBEsol": 5.25, "RPBE": 4.73, "optB86b-vdW": 4.65}, "by W vacancies": {"r²SCAN": 8.89, "PBEsol": 8.2, "RPBE": 7.97, "optB86b-vdW": 8.08}, "by Si vacancies": {"r²SCAN": 3.12, "PBEsol": 4.05, "RPBE": 2.92, "optB86b-vdW": 3.1}}, "lowest of these routes": {"r²SCAN": "by Si vacancies", "PBEsol": "by Si vacancies", "RPBE": "by Si vacancies", "optB86b-vdW": "by Si vacancies"}}}, "notes_on_the_results": {"doubts": ["In r²SCAN the guest and a vacancy on the Si sites still repel by 0.47 eV when 4.51 Å apart. If that comes from the cell's size, that site's solution, binding and activation energies are off by up to as much.", "The route as an interstitial has doubts, which its own record lists.", "The route by W vacancies has doubts, which its own record lists.", "The route by Si vacancies has doubts, which its own record lists."]}, "run_times": ["r²SCAN relaxation of the perfect supercell, in our DFT code (192 atoms): 130 s on 16 vCPUs (AMD EPYC).", "r²SCAN single points at the full cutoff, on the fine mesh with a search for lower electronic states, and on the coarse mesh, in our DFT code, 6 runs (192 to 193 atoms): 855 to 1,918 s each on 32 vCPUs (AMD EPYC, Intel Xeon).", "single points in PBEsol, RPBE, optB86b-vdW, in our DFT code, 3 runs (192 to 193 atoms): 259 to 1,635 s each on 8 vCPUs (AMD EPYC).", "relaxations of a reference crystal or molecule in each functional, in our DFT code, 8 runs (1 to 8 atoms): 6 to 63 s each on 8 vCPUs (AMD EPYC).", "a search for single sites' forms with the learned potential PET-OMat-S 1.0, which only proposes structures, 2 runs (192 atoms): 65 to 80 s each on 4 vCPUs (Intel Xeon).", "r²SCAN relaxations of one site, in our DFT code, 2 runs (192 atoms): 342 to 877 s each on 8 vCPUs (AMD EPYC).", "single points in PBEsol, RPBE, optB86b-vdW, in our DFT code (192 atoms): 1,119 s on 16 vCPUs (AMD EPYC).", "a search for forms and paths with the learned potential PET-OMat-S 1.0, which only proposes structures (193 atoms): 581 s on 8 vCPUs (Intel Xeon).", "a stretch of the search for the lowest path, which is many r²SCAN relaxations and elastic bands, in our DFT code, 5 runs (193 atoms): 2 to 3,476 s each on 16 vCPUs (AMD EPYC).", "a search for forms and paths with the learned potential PET-MAD-S 1.6, which only proposes structures (193 atoms): 1,500 s on 8 vCPUs (Intel Xeon)."]}